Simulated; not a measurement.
{"formula": "KGaH2", "space_group": "Cmcm", "property": "relaxed structure and formation energy", "method": {"name": "r²SCAN", "program": "dft", "known_error": "On compounds other than oxides and halides in our tests, it missed measured formation enthalpies by 0.06 eV per atom and volumes by 1.6% on average. Its competing phases and elements may have used one too. Put on one zero, their energies agreed within 0.13 meV per atom in nine of ten, but about one magnetic run in fifty ended in another state."}, "notes": ["A learned potential took the relaxation's first steps, and DFT finished it. No distortion of lower symmetry was looked for, except any that an order of spins or orbitals brings, so the crystal may be unstable against one.", "The hull is built from a list of measured and predicted phases of these elements, in the same method. Most of those were relaxed by a learned potential and then loosely by DFT, which in a few left the potential's cell as it was.", "The formation energy leaves out zero-point energy, which matters with so much hydrogen.", "The formation energy is relative to bcc K, α-Ga and H₂ molecules.", "The gap in r²SCAN is typically 20 to 30% too narrow, by our tests."], "caution": "Some of these results are doubtful; see the notes after them.", "values": {"formation_energy_eV_per_atom": -0.306, "energy_above_hull_meV_per_atom": 0, "cohesive_energy_eV_per_atom": 2.4, "band_gap_eV": 1.46, "gap_is_direct": true, "least_direct_gap_eV": 1.46, "density_g_per_cm3": 2.56, "volume_Å3_per_atom": 17.98, "magnetic_order": "none", "dimensions_of_bonding": 3, "is_polar": false, "nearest_neighbours_Å": {"Ga–H": 1.64, "K–H": 2.69}, "neighbours": {"K": "6 H (4 at 2.69 and 2 at 2.79 Å)", "Ga": "2 H at 1.64 Å (98° apart) and 2 Ga at 2.54 Å (Ga–Ga–Ga 126°)", "H": "1 Ga at 1.64 Å and 3 K (2 at 2.69 and 1 at 2.79 Å)"}, "shortest_distances_of_other_pairs_Å": {"K–Ga": 3.56}, "lowest_mixture_of_other_formulas": [{"formula": "KGaH4", "space_group": "Pnma", "share_of_atoms": 0.6, "formation_energy_eV_per_atom": -0.255, "structure_is_from": "the Materials Project"}, {"formula": "KGa3", "space_group": "I-4m2", "share_of_atoms": 0.2, "formation_energy_eV_per_atom": -0.23, "structure_is_from": "the Materials Project"}, {"formula": "KH", "space_group": "Fm-3m", "share_of_atoms": 0.2, "formation_energy_eV_per_atom": -0.292, "structure_is_from": "the Materials Project"}], "energy_above_that_mixture_meV_per_atom": -49}, "structure": {"cell": {"a": 5.39, "b": 11.803, "c": 4.522}, "sites": [["K", "4c", 0, 0.1478, 0.25], ["Ga", "4c", 0, 0.4511, 0.25], ["H", "8g", 0.2291, 0.3599, 0.25]], "relaxed_in": "r²SCAN", "before_relaxation": {"source": "a calculated one from the Materials Cloud three-dimensional crystals database, as copied in the data set Massive Atomic Diversity", "space_group": "Cmcm", "cell": {"a": 5.311, "b": 11.749, "c": 4.5}, "sites": [["K", "4c", 0, 0.1483, 0.25], ["Ga", "4c", 0, 0.4513, 0.25], ["H", "8g", 0.2335, 0.359, 0.25]]}}, "notes_on_the_results": {"notes": ["Another structure of this formula, one built by analogy with a form of RbGaH₂, in space group Pnma, lies 1 meV per atom above the crystal, which counts as a tie, and has nearly the same volume.", "No moments survive from a start with parallel spins.", "The band gap is direct, at the zone-boundary point k = (0, 1, 0). The valence bands are as high at Γ, to within 0.01 eV. Here k is in the reciprocal axes of the conventional cell."]}, "run_times": {"relaxation_and_ground_state": ["r²SCAN single point, 2 runs (8 atoms): 6 s (75 k-points, spin-polarised) and 7 s (256 k-points) on 4 vCPUs (AMD EPYC).", "r²SCAN relaxation (8 atoms, 75 k-points, 6 steps): 9 s on 4 vCPUs (AMD EPYC).", "r²SCAN single point with band energies, 2 runs (8 atoms, 75 k-points): 6 s (bands at 16 k-points) and 7 s (bands at 79 k-points) on 4 vCPUs (AMD EPYC).", "Together these used 2.3 vCPU-minutes."]}}